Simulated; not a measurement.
{"material": "amorphous SiO₂/largely crystalline HfO₂ with an oxide layer of 50% Pr and 50% Zr", "family": "dipole layers between amorphous silica and largely crystalline hafnia", "design": {"dopant": "Zr", "codopant": "Pr", "share": 50}, "added_cations_1e14_per_cm2": {"Pr": 3.63, "Zr": 3.63}, "method": "Learned potentials made this structure. NEP89 quenched the two films, and PET-MAD relaxed them, and then, with every mass set to 25 u, melted the middle of the stack at 5000 K, held it at 3200 K for 4.5 ps, cooled it to 1400 K in 9 ps and then to 100 K, and relaxed it. r²SCAN in our DFT code at 500 eV (PAW, Γ point, dipole correction) then relaxed it for up to 12 steps, towards 0.12 eV/Å. Atoms tagged 0 stayed where the potentials put them, and those tagged 2 moved as one body. The undoped stacks' and crystalline oxides' values were calculated beforehand in our DFT code, with the same PAW files. A threshold shift is the vacuum step of a blank, which is the same stack with a layer of HfO₂, less this stack's. The learned potential is poor for open 4f shells, so it melted La in place of Pr, and only the DFT relaxation tells the two apart. There Pr is trivalent, with its 4f electrons held in the core, so their levels are left out of the gap.", "check_against_measurements": "This method missed its check: for six elements, differences between mean shifts were 0.32 V off, where 0.25 was allowed and predicting no change gives 0.44. That supports a large change's direction, and not its size. The other quantities are unchecked. No measured shift was compared for Pr. No measured shift was compared for Zr.", "limits": "There is no silicon channel, gate metal or fixed charge, and the layer was put at the interface by hand. The potentials have no explicit long-range electrostatics. PET-MAD's energies favour large dipoles more than r²SCAN's do, so it probably exaggerates differences between layers. The slab's free faces can set its gap. The melt's height is fixed by an assumed volume for each oxide, which the added thickness mostly repeats.", "note": "This is one small glass. Its step scatters from glass to glass by 0.6 to 1.2 V, depending on the layer, so only the mean of many is a prediction. A state's shares are as our DFT code divides it among the atoms, and another division would give other shares.", "caution": "Some of these results are doubtful; see the notes after them.", "zero_of_the_shifts": "The blank only adds HfO₂ to HfO₂, which should shift nothing, yet its vacuum step lies 0.26 ± 0.05 V from that of the stack with no layer, for an unknown cause. So the zero of these shifts is unsure by about that much, and those from the blank were mostly more negative than the measured ones.", "threshold_shift_of_all_cells_V": {"mean": -0.477, "standard_error": 0.066, "cells": 127, "mean_from_the_stack_with_no_layer": -0.214}, "r2SCAN": {"vacuum_step_hafnia_less_silica_eV": -1.764, "slab_gap_eV": 4.042, "highest_filled_state_shares": {"Si": 0.02, "O": 0.94, "Hf": 0.01, "Pr": 0.02, "Zr": 0.01}, "lowest_empty_state_shares": {"Si": 0.0, "O": 0.4, "Hf": 0.59, "Pr": 0.0, "Zr": 0.01}, "threshold_shift_V": -0.102, "largest_force_left_eV_per_angstrom": 0.118, "dopants": {"Pr": {"effective_coordination_number": 5.08, "oxygen_bond_angstrom": 2.429, "share_of_its_oxygens_on_Si": 0.63, "share_of_its_oxygens_on_Hf": 0.32}, "Zr": {"effective_coordination_number": 4.99, "oxygen_bond_angstrom": 2.056, "share_of_its_oxygens_on_Si": 0.41, "share_of_its_oxygens_on_Hf": 0.45}}, "Si_O_Si_bridges": 40, "oxygens_on_one_Si": 16, "O_O_bonds": 0}, "structure_from_the_learned_potentials": {"cell_angstrom": [10.5, 10.5, 29.0], "elements": "Si O O O O Si O Si O O O O O O O O Si O O O O Si Si O Si Si Si Si O O O O O O O O O Si O O O Si Si O O O Si O Si Si Si Si O O Si O O O O O O O Si Si O O Si Si O Si O O O O O O O Hf O O O O O O Hf Hf Hf Hf Hf Hf Hf O O Hf Hf Hf Hf Hf Hf Hf Hf Hf Hf O O O O O Hf O O O Hf O O Hf O O O O O O O O O O O O O Hf O O Hf O O O O O Hf O O O O O Pr O O O O Pr O Zr O Pr Zr O O O O Zr O O Pr O O Zr", "tags": "0000011001100101111111111000100010000001101111100111010010010100111111102211121211121211122221211111122122122111212211122212221222112222111221121111111111111111111111", "positions_angstrom": [[9.438, 1.567, 7.169], [3.667, 6.087, 7.328], [10.252, 8.343, 5.548], [7.912, 2.169, 7.321], [0.241, 3.894, 8.45], [1.696, 0.024, 11.116], [5.277, 0.763, 19.648], [0.986, 3.529, 7.076], [6.335, 0.138, 7.083], [8.52, 10.096, 10.147], [3.287, 9.248, 14.885], [3.45, 8.221, 8.851], [4.907, 9.695, 5.191], [6.515, 3.505, 11.218], [9.073, 8.654, 8.047], [8.967, 2.728, 16.588], [0.711, 5.057, 12.125], [4.145, 6.182, 15.082], [10.297, 4.832, 10.809], [5.768, 4.322, 13.583], [8.568, 2.069, 10.489], [7.716, 9.572, 11.481], [9.054, 1.871, 15.198], [1.827, 9.16, 12.007], [9.662, 4.75, 9.321], [6.342, 1.71, 7.438], [2.511, 9.424, 8.261], [1.383, 8.343, 5.751], [0.18, 0.599, 11.105], [2.467, 2.821, 7.199], [5.47, 8.047, 7.131], [5.261, 2.635, 6.622], [6.147, 10.123, 14.592], [9.355, 0.16, 6.388], [1.267, 4.969, 6.402], [10.402, 2.577, 6.313], [9.43, 6.233, 8.788], [3.481, 10.419, 5.603], [10.253, 1.352, 8.562], [2.062, 10.273, 9.547], [5.392, 6.729, 9.397], [2.72, 5.62, 6.081], [3.074, 5.979, 16.31], [7.733, 7.353, 10.165], [6.219, 2.124, 9.036], [7.522, 1.91, 14.597], [5.456, 3.28, 12.395], [7.583, 8.795, 5.803], [6.082, 9.27, 6.268], [7.323, 2.948, 9.945], [6.659, 0.9, 13.699], [9.12, 7.686, 9.351], [2.229, 6.995, 5.318], [5.464, 6.91, 11.988], [9.071, 9.065, 6.459], [2.196, 9.582, 5.033], [5.487, 1.77, 13.022], [1.453, 8.596, 7.357], [3.56, 4.339, 5.415], [3.034, 2.411, 14.104], [3.37, 10.364, 7.243], [10.282, 8.081, 10.382], [4.518, 7.212, 8.14], [3.714, 2.834, 6.102], [8.54, 8.5, 12.423], [10.237, 5.746, 13.253], [2.702, 2.656, 12.542], [6.18, 7.452, 10.643], [2.549, 1.234, 11.775], [9.538, 0.885, 10.017], [8.137, 4.165, 9.253], [3.457, 1.497, 5.172], [0.28, 9.816, 21.941], [3.784, 2.042, 22.149], [3.791, 6.1, 17.84], [9.037, 3.477, 20.31], [2.131, 0.679, 19.802], [7.283, 0.57, 23.53], [5.487, 3.426, 20.221], [7.279, 9.815, 21.942], [3.818, 8.901, 18.109], [3.627, 3.152, 18.315], [0.078, 1.006, 18.324], [5.531, 6.976, 23.96], [9.0, 7.508, 18.534], [3.782, 0.568, 23.528], [7.227, 4.945, 19.856], [7.171, 10.244, 19.819], [3.472, 2.724, 15.966], [2.031, 8.407, 22.425], [9.032, 3.16, 22.445], [9.03, 4.534, 23.914], [2.032, 1.72, 23.965], [1.971, 7.415, 18.561], [5.531, 8.406, 22.425], [0.2, 10.126, 19.852], [1.721, 2.238, 18.565], [5.671, 2.361, 18.262], [5.654, 7.526, 18.451], [3.771, 4.663, 19.8], [3.758, 9.966, 19.883], [7.28, 5.826, 23.54], [3.78, 5.827, 23.539], [5.474, 8.698, 20.253], [9.03, 6.975, 23.96], [5.53, 9.781, 23.892], [7.839, 5.823, 15.221], [2.029, 4.534, 23.914], [5.532, 3.158, 22.446], [2.105, 8.625, 20.291], [7.293, 6.332, 18.23], [1.997, 3.432, 20.32], [0.281, 5.826, 23.538], [5.385, 5.978, 19.867], [3.779, 4.566, 21.96], [0.282, 0.57, 23.528], [7.277, 1.093, 18.232], [9.448, 0.309, 15.365], [0.552, 8.896, 18.288], [0.28, 4.568, 21.959], [5.531, 4.534, 23.914], [7.282, 4.568, 21.959], [8.932, 0.723, 20.136], [0.281, 2.045, 22.15], [9.034, 9.779, 23.893], [2.03, 6.976, 23.958], [4.743, 1.144, 16.741], [3.781, 7.29, 22.143], [0.28, 7.289, 22.142], [9.031, 8.405, 22.425], [5.337, 3.682, 16.435], [8.977, 5.99, 20.076], [2.033, 3.158, 22.445], [9.032, 1.718, 23.967], [7.281, 7.289, 22.142], [7.283, 2.044, 22.151], [2.143, 5.924, 19.942], [9.166, 8.692, 20.234], [0.232, 4.919, 19.885], [5.534, 1.719, 23.967], [2.032, 9.781, 23.893], [7.275, 8.846, 18.441], [0.061, 8.477, 14.203], [3.776, 9.815, 21.94], [8.111, 8.401, 14.898], [7.263, 3.634, 18.376], [1.746, 6.363, 12.036], [10.003, 2.885, 14.371], [0.242, 3.626, 18.334], [3.574, 7.62, 12.993], [2.069, 1.556, 16.698], [6.014, 5.168, 15.287], [0.246, 6.333, 18.359], [0.853, 9.655, 15.973], [8.945, 2.272, 18.609], [2.371, 4.521, 16.115], [1.994, 7.183, 16.438], [6.217, 9.09, 10.989], [1.442, 3.664, 12.437], [0.101, 7.83, 12.354], [7.554, 0.319, 12.496], [9.322, 7.957, 16.613], [10.035, 4.776, 15.53], [5.774, 7.976, 16.408], [3.943, 3.462, 11.858], [4.724, 9.678, 16.061]]}, "structure_after_r2SCAN": {"cell_angstrom": [10.5, 10.5, 29.0], "elements": "Si O O O O Si O Si O O O O O O O O Si O O O O Si Si O Si Si Si Si O O O O O O O O O Si O O O Si Si O O O Si O Si Si Si Si O O Si O O O O O O O Si Si O O Si Si O Si O O O O O O O Hf O O O O O O Hf Hf Hf Hf Hf Hf Hf O O Hf Hf Hf Hf Hf Hf Hf Hf Hf Hf O O O O O Hf O O O Hf O O Hf O O O O O O O O O O O O O Hf O O Hf O O O O O Hf O O O O O Pr O O O O Pr O Zr O Pr Zr O O O O Zr O O Pr O O Zr", "tags": "0000011001100101111111111000100010000001101111100111010010010100111111102211121211121211122221211111122122122111212211122212221222112222111221121111111111111111111111", "positions_angstrom": [[9.438, 1.567, 7.169], [3.667, 6.087, 7.328], [10.252, 8.343, 5.548], [7.912, 2.169, 7.321], [0.241, 3.894, 8.45], [1.664, 0.071, 11.074], [5.154, 0.969, 19.463], [0.986, 3.529, 7.076], [6.335, 0.138, 7.083], [8.482, 10.165, 10.071], [3.189, 9.431, 14.748], [3.45, 8.221, 8.851], [4.907, 9.695, 5.191], [6.519, 3.642, 11.134], [9.073, 8.654, 8.047], [8.853, 2.911, 16.393], [0.7, 5.114, 12.061], [3.991, 6.354, 14.878], [10.229, 4.88, 10.797], [5.678, 4.435, 13.473], [8.566, 2.132, 10.487], [7.66, 9.636, 11.379], [8.993, 2.059, 14.995], [1.788, 9.215, 11.973], [9.647, 4.749, 9.295], [6.342, 1.71, 7.438], [2.511, 9.424, 8.261], [1.383, 8.343, 5.751], [0.144, 0.624, 11.104], [2.467, 2.821, 7.199], [5.47, 8.047, 7.131], [5.261, 2.635, 6.622], [6.106, 10.305, 14.489], [9.355, 0.16, 6.388], [1.267, 4.969, 6.402], [10.402, 2.577, 6.313], [9.43, 6.233, 8.788], [3.481, 10.419, 5.603], [10.253, 1.352, 8.562], [2.032, 10.287, 9.519], [5.375, 6.723, 9.407], [2.72, 5.62, 6.081], [2.934, 6.166, 16.117], [7.714, 7.369, 10.134], [6.217, 2.126, 9.033], [7.472, 2.118, 14.373], [5.416, 3.402, 12.264], [7.583, 8.795, 5.803], [6.082, 9.27, 6.268], [7.32, 2.989, 9.903], [6.613, 1.049, 13.547], [9.105, 7.681, 9.331], [2.229, 6.995, 5.318], [5.48, 7.024, 12.007], [9.071, 9.065, 6.459], [2.196, 9.582, 5.033], [5.435, 1.87, 12.834], [1.453, 8.596, 7.357], [3.56, 4.339, 5.415], [3.046, 2.528, 13.946], [3.37, 10.364, 7.243], [10.26, 8.13, 10.341], [4.518, 7.212, 8.14], [3.714, 2.834, 6.102], [8.462, 8.559, 12.329], [10.258, 5.824, 13.208], [2.704, 2.735, 12.382], [6.166, 7.492, 10.62], [2.547, 1.289, 11.669], [9.516, 0.934, 10.005], [8.132, 4.17, 9.16], [3.457, 1.497, 5.172], [0.145, 10.041, 21.738], [3.649, 2.267, 21.946], [3.659, 6.294, 17.637], [8.924, 3.685, 20.112], [2.017, 0.892, 19.6], [7.148, 0.794, 23.326], [5.36, 3.642, 20.029], [7.144, 10.04, 21.739], [3.73, 9.112, 17.901], [3.502, 3.355, 18.129], [-0.041, 1.234, 18.142], [5.396, 7.201, 23.757], [8.829, 7.716, 18.34], [3.647, 0.793, 23.325], [7.091, 5.15, 19.658], [7.042, 10.448, 19.612], [3.382, 2.915, 15.798], [1.896, 8.632, 22.222], [8.896, 3.385, 22.242], [8.894, 4.759, 23.711], [1.897, 1.944, 23.762], [1.837, 7.613, 18.366], [5.396, 8.631, 22.222], [0.085, 10.35, 19.646], [1.588, 2.451, 18.363], [5.556, 2.566, 18.072], [5.505, 7.712, 18.249], [3.634, 4.868, 19.599], [3.634, 10.173, 19.682], [7.145, 6.051, 23.336], [3.645, 6.052, 23.336], [5.337, 8.899, 20.062], [8.895, 7.2, 23.757], [5.394, 10.006, 23.689], [7.762, 6.048, 15.053], [1.894, 4.759, 23.711], [5.397, 3.383, 22.243], [1.999, 8.824, 20.1], [7.155, 6.524, 18.035], [1.848, 3.645, 20.119], [0.146, 6.05, 23.335], [5.245, 6.18, 19.664], [3.644, 4.791, 21.757], [0.147, 0.794, 23.325], [7.149, 1.292, 18.032], [9.344, 0.49, 15.174], [0.523, 9.156, 18.09], [0.145, 4.792, 21.755], [5.396, 4.759, 23.71], [7.146, 4.793, 21.756], [8.798, 0.936, 19.93], [0.146, 2.27, 21.946], [8.899, 10.004, 23.69], [1.895, 7.2, 23.755], [4.646, 1.352, 16.558], [3.646, 7.515, 21.94], [0.145, 7.514, 21.938], [8.896, 8.63, 22.222], [5.221, 3.935, 16.273], [8.833, 6.198, 19.895], [1.898, 3.383, 22.242], [8.897, 1.943, 23.764], [7.146, 7.514, 21.939], [7.148, 2.269, 21.947], [2.012, 6.128, 19.742], [9.034, 8.919, 20.015], [0.092, 5.129, 19.68], [5.399, 1.944, 23.764], [1.897, 10.006, 23.69], [7.104, 9.052, 18.23], [-0.072, 8.597, 14.088], [3.641, 10.04, 21.737], [8.002, 8.607, 14.728], [7.147, 3.838, 18.188], [1.734, 6.418, 11.96], [9.988, 3.054, 14.216], [0.119, 3.863, 18.104], [3.499, 7.715, 12.896], [1.972, 1.741, 16.518], [5.925, 5.405, 15.113], [0.097, 6.566, 18.183], [0.744, 9.829, 15.806], [8.812, 2.475, 18.404], [2.228, 4.708, 15.92], [1.852, 7.366, 16.25], [6.178, 9.148, 10.856], [1.431, 3.714, 12.296], [0.044, 7.876, 12.298], [7.505, 0.379, 12.395], [9.244, 8.236, 16.494], [9.954, 4.938, 15.437], [5.656, 8.104, 16.187], [3.918, 3.56, 11.678], [4.631, 9.864, 15.901]]}, "notes_on_the_results": {"known_limit": "Where our DFT code holds a lanthanide's 4f shell in the core, it uses pslibrary's PAW files with an added f projector. That projector was set by agreement with VASP, so a repeat in VASP isn't wholly independent. "}, "run_times": ["melt and quench of 2 cells with the learned potential PET-MAD, 64 runs (166 atoms): 2,256 to 5,454 s each on 4 vCPUs (AMD EPYC, Intel Xeon).", "r²SCAN relaxation in our DFT code, 128 runs (166 atoms): 138 to 1,035 s each on 16 vCPUs (AMD EPYC, Intel Xeon).", "HSE06 single point in our DFT code, 4 runs (166 atoms): 427 to 1,024 s each on 16 vCPUs (AMD EPYC, Intel Xeon)."]}